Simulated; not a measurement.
{"material": "amorphous Hf₇₄Y₁₅Si₁₁ oxynitride with 20% N", "nominal_atomic_percent": {"Hf": 26.91, "N": 12.73, "O": 50.91, "Si": 4.0, "Y": 5.45}, "how_its_cells_were_made": "The learned potential PET-MAD-S 1.6 cooled 6 melts of about 100 atoms (starting temperature 4200 to 4500 K) at 92 to 99 K/ps, with its pressure corrected to DFT's, to 45% of their starting temperature, and then to 300 K in a few ps. VASP, in r²SCAN+rVV10 without spin, then relaxed each glass's atoms and volume at 0 K. Springs kept the hot anions from pairing. So fast a quench leaves more disorder than a real glass has, and the composition may really crystallise or unmix.", "cell": "Number 2 of 6. One cell's values scatter about the glass's.", "atoms_in_the_cell": {"Hf": 26, "N": 12, "O": 51, "Si": 4, "Y": 6}, "structure": {"method": "A learned potential's quench, last relaxed in r²SCAN+rVV10 by our DFT code.", "cubic_cell_side_angstrom": 10.866, "positions_angstrom": {"Hf": [[9.99, 3.16, 7.93], [3.3, 2.78, 6.13], [7.62, 8.7, 9.74], [3.18, 1.6, 2.25], [6.13, 0.34, 4.4], [4.44, 6.04, 6.86], [9.17, 0.83, 5.58], [5.62, 0.7, 8.83], [0.92, 3.08, 3.95], [5.1, 3.78, 3.8], [1.42, 5.38, 8.86], [9.27, 5.21, 10.41], [10.39, 8.44, 4.92], [8.99, 6.23, 7.44], [8.25, 2.91, 2.64], [8.31, 8.69, 2.58], [3.16, 5.17, 1.38], [6.59, 8.83, 6.5], [0.25, 6.18, 2.57], [8.73, 0.77, 9.63], [1.0, 5.79, 5.74], [6.27, 6.35, 0.77], [4.12, 3.5, 9.22], [2.49, 8.87, 2.36], [7.79, 6.19, 4.29], [0.19, 2.97, 0.7]], "N": [[6.61, 7.17, 2.68], [10.85, 3.86, 9.76], [7.12, 4.31, 3.53], [9.41, 7.08, 3.32], [2.46, 6.19, 7.14], [2.95, 2.71, 3.9], [10.17, 1.06, 8.04], [10.36, 7.03, 6.28], [4.98, 1.93, 10.42], [4.39, 3.41, 1.75], [4.55, 4.38, 5.69], [2.0, 10.82, 3.17]], "O": [[4.14, 8.37, 3.4], [6.75, 9.91, 8.24], [10.85, 4.79, 7.26], [7.69, 5.38, 6.15], [1.59, 1.59, 0.98], [4.84, 2.19, 7.66], [1.29, 4.27, 1.98], [5.95, 8.35, 10.82], [7.81, 6.65, 10.42], [0.74, 9.12, 1.33], [2.57, 3.45, 8.02], [4.76, 7.98, 7.58], [9.95, 9.9, 6.44], [5.59, 6.99, 5.17], [0.35, 1.18, 4.92], [7.97, 8.18, 5.13], [2.75, 0.72, 5.93], [5.24, 4.91, 8.34], [6.87, 2.06, 1.49], [9.78, 1.34, 0.32], [1.39, 9.52, 5.4], [7.47, 10.7, 5.91], [7.45, 1.9, 8.6], [1.1, 9.59, 8.32], [10.29, 6.5, 9.07], [2.12, 6.83, 1.88], [1.5, 3.67, 5.76], [2.72, 4.51, 10.34], [4.38, 6.38, 0.3], [10.47, 6.4, 0.69], [10.8, 4.83, 4.11], [1.99, 7.12, 9.76], [5.62, 2.17, 5.03], [8.49, 4.43, 8.54], [5.07, 9.95, 5.65], [3.57, 9.49, 0.85], [9.64, 9.94, 3.57], [10.32, 2.31, 2.71], [4.8, 0.64, 2.8], [9.51, 9.68, 9.14], [4.07, 10.3, 8.83], [8.77, 8.95, 0.68], [7.7, 7.66, 7.95], [8.06, 1.38, 3.96], [6.83, 9.99, 2.88], [1.11, 7.26, 4.16], [9.24, 4.05, 1.19], [8.83, 2.7, 6.25], [4.4, 5.73, 3.1], [7.08, 10.75, 10.42], [6.4, 4.36, 0.25]], "Si": [[1.66, 0.15, 4.82], [5.13, 7.14, 3.59], [5.7, 2.94, 0.75], [10.57, 10.27, 7.91]], "Y": [[3.15, 9.57, 6.94], [10.82, 0.13, 2.01], [0.18, 8.22, 10.3], [5.63, 10.38, 1.15], [3.89, 8.23, 9.87], [6.75, 3.45, 6.87]]}}, "density": {"method": "The volume that VASP's r²SCAN+rVV10 gave after the learned potential's quench.", "known_error": "It was 4% from the measured density (root mean square) in 45 oxide glasses and dense films.", "g_per_cm3": 8.12}, "thermal_conductivity": {"method": "Calculated by the harmonic theory of Allen and Feldman, in r²SCAN+rVV10 without spin, by our plane-wave PAW DFT code. That relaxed the cell's atoms again at its volume, to 0.003 eV/Å, and found its force constants by perturbation theory, at 500 eV and Γ. They were interpolated to 4×4×4 wavevectors, with the long-ranged forces of the Born charges. A mode's diffusivity sums its couplings to the others by the heat flux, and we gave that sum's delta function a Gaussian's standard deviation of 1.1 meV, which is four spacings of the lower half of the modes. The modes have Bose–Einstein statistics, and the structure is frozen at every temperature. Anharmonicity, the long free paths of sound waves, any electrons' heat and a film's interfaces are left out.", "known_error": "It usually reads low, and it failed its check on films. For about 55 bulk oxide glasses at room temperature, it gave a median 0.8 of the measured value, and 0.65 to 1.1 for eight in ten. About a quarter of those were measured as diffusivities, which we multiplied by our own heat capacities. For 19 oxide and nitride films the median was 0.8 too, but that range was 0.5 to 1.6, and it predicted the changes between one laboratory's films no better than assuming none. In–Zn and In–Ga–Zn oxides read 0.45 to 0.75, and no oxide of Hf or Zr could be checked. Other temperatures are nearly unchecked, and the cold values can be much lower still, as Si₃N₄'s was at 100 K.", "at_300_k_w_per_m_k": 0.756, "along_x_y_and_z_at_300_k_w_per_m_k": [0.741, 0.751, 0.775], "by_temperature_w_per_m_k": {"100 K": 0.395, "150 K": 0.529, "200 K": 0.629, "250 K": 0.702, "300 K": 0.756, "400 K": 0.824, "500 K": 0.862, "600 K": 0.886}}, "dielectric_response": {"method": "Perturbation theory in r²SCAN+rVV10 by our DFT code, on a shifted 2×2×2 mesh, with the ions' part from the harmonic modes at Γ. One soft mode can dominate that part in a cell.", "known_error": "These weren't themselves checked against measurements. In 356 oxide cells both constants were a median 2% above those of a method in VASP, whose static constant erred by about 25% against measured oxides. That one was 1.6 to 1.8 times too high for five of nine films with much La or Zr, and only 0.4 to 0.6 of the four highest measured constants, those of Nb₂O₅, SrTa₂O₆, LaLuO₃ and a bismuth borate.", "electronic_dielectric_constant": 4.53, "static_dielectric_constant": 19.2, "mean_born_charges_e": {"Hf": 4.8, "N": -3.01, "O": -2.47, "Si": 3.31, "Y": 4.05}}, "run_times": ["r²SCAN+rVV10 relaxation, perturbation theory with a field and Allen–Feldman sums in our DFT code (99 atoms): 736 s on 16 vCPUs (AMD EPYC)."]}